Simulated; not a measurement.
{"formula": "Tm3Ir", "space_group": "Pnma", "property": "electric field gradients and quadrupole couplings", "method": {"name": "r²SCAN", "program": "our DFT code", "known_error": "These runs use's own PAW data, which differ from the ground state's."}, "notes": ["The gradients are for atoms at rest. Vzz is the tensor's principal value of largest size. A coupling is the size of eQVzz/h, for the isotope's tabulated quadrupole moment Q (Stone, IAEA, INDC(NDS)-0833, 2021). A site's number counts its element's sites in the structure's order.", "Spin–orbit coupling is left out, which can move the gradients at and beside Ir. In our tests it moved some heavy elements' by next to nothing, and Bi's in Bi₂Se₃ by over half.", "In our tests on five metals of lanthanides with 4f in the core, each relaxed in both codes, our DFT code's and VASP's gradients at atoms other than the lanthanide and Pt differed by up to a quarter, and small ones and their asymmetries by more.", "Any hyperfine field from the 4f moments of Tm is left out.", "The remaining notes are on the crystal's structure and ground state.", "Tm is calculated as trivalent, with its 4f electrons held in the core, so their moment and levels are left out. Its PAW file is pslibrary's, regenerated with an added f projector that was set by agreement with VASP.", "The ground state's values with spin–orbit coupling are our DFT code's without it, plus the changes that VASP finds in r²SCAN, since our DFT code can't add it with our PAW files that hold 4f electrons in the core."], "caution": "Some of these results are doubtful; see the notes after them.", "values": {"sites": {"Tm1": {"Vzz_1e21_V_per_m2": null}, "Tm2": {"Vzz_1e21_V_per_m2": null}, "Ir": {"Vzz_1e21_V_per_m2": 19.3, "asymmetry": 0.21, "Vzz_axis": "towards a neighbouring Tm", "isotope": "191Ir", "quadrupole_coupling_size_MHz": 380, "highest_NQR_line_MHz": 192}}}, "structure": {"cell": {"a": 7.11, "b": 8.924, "c": 6.347}, "sites": [["Tm", "4c", 0.0357, 0.25, 0.1208], ["Tm", "8d", 0.1754, 0.061, 0.6777], ["Ir", "4c", 0.3889, 0.25, 0.9664]], "relaxed_in": "r²SCAN", "starting_structure": "a calculated one from the Materials Project"}, "ground_state": {"method": "r²SCAN", "program": "our DFT code", "energy_above_hull_meV_per_atom": null, "magnetic_order_without_4f_moments": null}, "notes_on_the_results": {"notes": ["In 10²¹ V/m², Vzz comes out as −18.7 (asymmetry 0.52) at Tm1 and −15.9 (asymmetry 0.75) at Tm2. That isn't given as a value, since the 4f electrons are frozen as a round shell, which leaves out their own gradient.", "By Löwdin's projections in our DFT code, Ir's d orbitals hold 8.12 electrons, and dxy + dx²−y² − (dxz + dyz)/2 − dz² is 0.00, with z along the axis of Vzz. These counts move charge from anions to cations, so they compare only between sites with like neighbours, and to about 0.03 electron. A positive imbalance makes Vzz more positive, but uneven p orbitals, which aren't counted, often outweigh it.", "The gradient at Ir is less sure than the known error says.", "The remaining notes are on the crystal's structure and ground state.", "We don't give the energy above the hull, which is in doubt."]}, "run_times": {"this_property": ["Our DFT code, r²SCAN single point with electric field gradients (16 atoms, 480 k-points): 1.8 min on 4 vCPUs (Intel Xeon).", "Our DFT code, r²SCAN single point with electric field gradients on a coarser k-mesh as a check (16 atoms, 240 k-points): 1.7 min on 4 vCPUs (Intel Xeon).", "Our DFT code, r²SCAN single point (16 atoms, 240 k-points): 35 s on 16 vCPUs (AMD EPYC).", "Together these used 23 vCPU-minutes."]}}